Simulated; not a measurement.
{"title": "The residual resistivity of RuAl (CsCl type) with Sn on sites of Al, 11.8 for each 100 of all its sites, which is 24% of its Al sites", "composition, at.%": {"Ru": 50.0, "Al": 38.2, "Sn": 11.8}, "the perfect crystal": "RuAl (CsCl type), Pm-3m (221)", "series": ["The residual resistivity of RuAl (CsCl type) with Sn on sites of Al", "The residual resistivity of RuAl (CsCl type) with defects, about 12 for each 100 of all the crystal's sites", "The residual resistivity of aluminides with Sn on sites of Al, about 12 for each 100 of all the crystal's sites"], "method": "The Kubo–Greenwood formula, summed by our own script on the levels and velocities of plane-wave PAW DFT in VASP 6.6.1, in r²SCAN, PBEsol and LDA, all on structures that PBEsol relaxed at 400 eV on 2×2×2 k-points. Each method has one self-consistent run on each cell, on 8 other inequivalent k-points, at 400 eV, with a Gaussian smearing of 0.1 eV and the PBE PAW datasets Al, Ru and Sn. The runs have no spin, and no moments were tried. A periodic cell conducts perfectly by itself, so each one's conductivity, as a mean over directions, was summed with an added scattering rate η of 0.1 to 0.5 eV (a Lorentzian's half width), and fitted to 1/(ρ + aη) + cη. The result is the cells' mean ρ, and the extrapolation is our own. The atoms are at rest, so it leaves out phonons, as well as grain boundaries, surfaces, spin–orbit coupling and localisation beyond the cell.", "structures found by": "Three supercells of different shapes each had 106 Ru and 106 Al sites. In each, 25 random Al atoms were replaced by Sn. Each cell was shaken and relaxed on the learned potential PET-MAD, and PBEsol then relaxed its atoms and its cell. The disorder is frozen in, and wasn't annealed. We didn't calculate whether the crystal would hold so much, or would hold it in this form, so a real film may instead have other defects, clusters or a second phase.", "our tests": "We compared about 680 of our results with about 3 defects for each 100 sites, in PBEsol, with the dilute limit by another method and program, which they needn't match exactly. In hosts with ample carriers, about 530 defects with no spin gave a median of 0.99 times that limit, with four fifths between 0.78 and 1.22 times, and all between 0.3 and 2.5. Another 70 weak scatterers, whose limit is under 5 µΩ·cm, gave 0.8 to 2.3 times, and 34 that were run with spin 0.2 to 1.9. In semimetals and other hosts with few carriers, 46 gave 0.1 to 3.3 times. That leaves out the cases that we call unresolved and ten whose guests lay in another place, and no larger amount was compared. The functionals share these errors, so their spread is no bound on them.", "lab check": "This method narrowly passed its lab check on crystals. r²SCAN (or PBEsol, for three with moments) was off by a factor of 1.32 on average, where our limit for passing is 1.35, against the measured residual resistivities of 21 crystals with 2 to 26% of vacancies or solutes. It gave 0.6 to 1.3 times the measured value, but 3.5 times for one nitride whose perfect crystal is unstable. It put in the right order all ten pairs that differ only in amount, and whose measured values differ by over 20%. None had interstitials or exchanged atoms, and none was of NiAl, TiN, Ru, Mo, Rh or Ir.", "doubts": ["Some of these results are doubtful; see the notes after them."], "results": {"r²SCAN": {"the residual resistivity, in µΩ·cm": 2.9, "the same from each cell alone, µΩ·cm": [3.2, 3.1, 2.3], "the same from η of 0.2 to 0.6 eV, µΩ·cm": 3.4, "the same for the perfect crystal, which should give zero, µΩ·cm": 0.2, "states at the Fermi level, per eV and atom": 0.74, "the perfect crystal's states there": 0.78}, "PBEsol": {"the residual resistivity, in µΩ·cm": 2.8, "the same from each cell alone, µΩ·cm": [2.8, 3.2, 2.3], "the same from η of 0.2 to 0.6 eV, µΩ·cm": 3.4, "the same for the perfect crystal, which should give zero, µΩ·cm": 0.2, "states at the Fermi level, per eV and atom": 0.79, "the perfect crystal's states there": 0.81}, "LDA": {"the residual resistivity, in µΩ·cm": 2.8, "the same from each cell alone, µΩ·cm": [2.9, 3.2, 2.3], "the same from η of 0.2 to 0.6 eV, µΩ·cm": 3.4, "the same for the perfect crystal, which should give zero, µΩ·cm": 0.2, "states at the Fermi level, per eV and atom": 0.79, "the perfect crystal's states there": 0.81}}, "the methods' range, as % of their mean": 4, "the resistivity over the number of defects for each 100 of all the sites, µΩ·cm": {"r²SCAN": 0.25, "PBEsol": 0.24, "LDA": 0.24}, "the relaxed cells, in PBEsol": {"density, g/cm³": 8.92, "the perfect crystal's density, g/cm³": 8.06, "swelling over the perfect crystal with as many sites, % by volume (unsure by 0.5 points or more)": 5.6, "the largest principal strain of any cell against the perfect crystal, at equal volumes, % (unsure by up to 2 points)": 0.1, "rms move of the atoms from their sites, Å": 0.05, "shortest and typical distance from an atom of the first element to the nearest of the second, Å": {"Sn–Sn": [3.01, 3.1], "Sn–Al": [2.96, 3.02], "Sn–Ru": [2.59, 2.62], "Al–Al": [2.92, 2.97], "Al–Ru": [2.54, 2.57], "Ru–Ru": [2.91, 2.97]}}, "the first cell": {"vectors, Å": [[0.002, -12.116, 6.057], [3.036, -6.067, -12.13], [15.16, 3.027, 3.03]], "atoms, Å": [["Al", 4.62, -10.67, -7.65], ["Al", 4.58, -16.65, -4.55], ["Al", 4.62, -13.68, -4.6], ["Al", 4.55, -10.56, -1.46], ["Al", 4.53, -10.58, 1.5], ["Al", 4.49, -10.55, 4.53], ["Al", 4.57, -7.6, -4.49], ["Al", 4.55, -7.63, -1.47], ["Al", 4.54, -7.59, 1.5], ["Al", 4.54, -7.59, 4.52], ["Al", 4.6, -4.55, -7.66], ["Al", 4.55, -4.57, 1.54], ["Al", 7.56, -10.64, -7.61], ["Al", 4.5, -13.56, 1.5], ["Al", 4.52, -1.51, 1.55], ["Al", 7.59, -16.65, -4.56], ["Al", 7.55, -13.65, -4.56], ["Al", 7.64, -13.63, -1.57], ["Al", 7.64, -10.64, -4.56], ["Al", 7.56, -10.58, -1.5], ["Al", 7.59, -10.54, 1.48], ["Al", 7.64, -7.58, -7.65], ["Al", 7.61, -7.59, -1.45], ["Al", 7.59, -7.58, 1.52], ["Al", 7.57, -7.58, 4.48], ["Al", 7.6, -4.56, -7.63], ["Al", 7.64, -4.58, -1.44], ["Al", 7.6, -4.6, 1.49], ["Al", 7.64, -1.54, -1.49], ["Al", 10.63, -7.55, -7.58], ["Al", 10.64, -4.54, -10.57], ["Al", 10.63, -13.68, -1.53], ["Al", 10.58, -10.57, -4.56], ["Al", 10.63, -10.56, 1.55], ["Al", 10.66, -10.57, 4.52], ["Al", 10.65, -7.57, -4.56], ["Al", 10.63, -7.55, -1.49], ["Al", 10.63, -7.58, 1.51], ["Al", 10.61, -7.59, 4.5], ["Al", 13.69, -13.69, -4.56], ["Al", 10.64, -4.55, -7.61], ["Al", 10.67, -4.6, -4.55], ["Al", 10.63, -4.58, -1.5], ["Al", 10.62, -4.58, 1.5], ["Al", 10.64, -4.58, 4.49], ["Al", 10.63, -1.52, -1.48], ["Al", 10.62, -1.52, 1.5], ["Al", 13.59, -7.58, -7.6], ["Al", 10.58, 1.53, 1.51], ["Al", 13.63, -13.65, -1.5], ["Al", 13.64, -10.58, -1.48], ["Al", 13.63, -10.58, 1.52], ["Al", 13.64, -10.56, 4.51], ["Al", 13.59, -7.53, -4.58], ["Al", 13.62, -7.56, -1.49], ["Al", 13.63, -7.57, 1.54], ["Al", 13.64, -7.58, 4.52], ["Al", 13.65, -7.58, 7.56], ["Al", 13.63, -4.55, -7.58], ["Al", 13.61, -4.56, -4.56], ["Al", 13.59, -4.58, -1.49], ["Al", 13.62, -4.61, 1.53], ["Al", 13.64, -4.61, 4.49], ["Al", 13.63, -1.53, -4.54], ["Al", 13.58, -1.52, -1.55], ["Al", 16.67, -4.51, -7.56], ["Al", 16.67, -13.68, -1.56], ["Al", 16.61, -10.55, 1.55], ["Al", 1.5, -13.56, 1.5], ["Al", 16.62, -7.57, -1.46], ["Al", 1.49, -10.59, -1.5], ["Al", 1.51, -10.59, 1.49], ["Al", 1.53, -10.59, 4.53], ["Al", 16.61, -4.55, -4.62], ["Al", 1.5, -7.61, -1.47], ["Al", 1.52, -7.61, 1.52], ["Al", 4.61, -13.67, -7.6], ["Al", 1.51, -4.56, -1.46], ["Al", 1.57, -4.57, 1.52], ["Al", 1.51, -1.46, -1.51], ["Al", 4.57, -7.55, -10.65], ["Ru", 0.07, -6.09, 3.0], ["Ru", 3.07, -18.14, -6.06], ["Ru", 3.09, -15.2, -6.07], ["Ru", 3.07, -15.17, -3.07], ["Ru", 3.09, -12.15, -6.09], ["Ru", 3.0, -12.08, -3.0], ["Ru", 3.0, -12.07, 0.01], ["Ru", 3.0, -12.06, 3.0], ["Ru", 3.06, -9.08, -9.14], ["Ru", 3.06, -9.1, -6.07], ["Ru", 3.03, -9.11, -2.97], ["Ru", 3.02, -9.09, 0.02], ["Ru", 3.03, -9.09, 3.01], ["Ru", 3.04, -6.06, -9.16], ["Ru", 3.03, -6.08, -6.09], ["Ru", 3.02, -6.11, -2.98], ["Ru", 3.0, -6.12, 0.04], ["Ru", 3.05, -6.1, 3.01], ["Ru", 3.0, -2.97, -6.06], ["Ru", 2.99, -2.98, -3.02], ["Ru", 3.0, -3.02, 0.04], ["Ru", 3.01, 0.05, 0.02], ["Ru", 6.08, -15.16, -6.09], ["Ru", 6.11, -15.16, -3.07], ["Ru", 6.11, -12.15, -6.1], ["Ru", 6.13, -12.12, -3.03], ["Ru", 6.06, -12.05, -0.01], ["Ru", 6.03, -12.05, 3.0], ["Ru", 6.1, -9.12, -9.13], ["Ru", 6.11, -9.14, -6.11], ["Ru", 6.08, -9.1, -2.97], ["Ru", 6.07, -9.08, 0.02], ["Ru", 6.03, -9.06, 3.0], ["Ru", 6.01, -9.08, 6.05], ["Ru", 6.1, -6.04, -9.14], ["Ru", 6.1, -6.06, -6.11], ["Ru", 6.08, -6.11, -2.97], ["Ru", 6.09, -6.11, 0.04], ["Ru", 6.04, -6.1, 2.99], ["Ru", 6.09, -3.03, -6.11], ["Ru", 6.09, -3.02, -2.99], ["Ru", 6.08, -3.05, 0.03], ["Ru", 6.04, -3.05, 3.01], ["Ru", 6.05, 0.04, 0.04], ["Ru", 9.09, -15.18, -3.04], ["Ru", 9.06, -12.14, -6.09], ["Ru", 9.07, -12.12, -3.04], ["Ru", 9.09, -12.09, -0.01], ["Ru", 9.14, -12.09, 3.05], ["Ru", 9.11, -9.1, -6.1], ["Ru", 9.11, -9.08, -3.01], ["Ru", 9.1, -9.06, 0.02], ["Ru", 9.13, -9.06, 3.0], ["Ru", 9.15, -9.08, 6.04], ["Ru", 9.1, -6.04, -9.09], ["Ru", 9.15, -6.07, -6.11], ["Ru", 9.15, -6.09, -2.98], ["Ru", 9.12, -6.08, 0.02], ["Ru", 9.13, -6.09, 2.99], ["Ru", 9.13, -3.05, -6.13], ["Ru", 9.14, -3.05, -2.96], ["Ru", 9.14, -3.07, 0.0], ["Ru", 9.15, -3.05, 3.01], ["Ru", 9.15, 0.01, 0.0], ["Ru", 12.16, -15.17, -3.02], ["Ru", 12.16, -12.17, -6.12], ["Ru", 12.16, -12.16, -3.01], ["Ru", 12.18, -12.11, 0.0], ["Ru", 12.15, -12.08, 3.04], ["Ru", 12.12, -9.05, -6.09], ["Ru", 12.13, -9.03, -3.03], ["Ru", 12.15, -9.05, 0.03], ["Ru", 12.14, -9.07, 3.02], ["Ru", 12.11, -9.06, 6.02], ["Ru", 12.16, -6.04, -9.09], ["Ru", 12.12, -6.05, -6.09], ["Ru", 12.12, -6.07, -3.02], ["Ru", 12.13, -6.08, 0.02], ["Ru", 12.12, -6.09, 3.01], ["Ru", 12.12, -6.11, 6.0], ["Ru", 12.15, -3.07, -6.09], ["Ru", 12.14, -3.08, -3.0], ["Ru", 12.1, -3.08, -0.02], ["Ru", 12.09, -3.08, 3.02], ["Ru", 12.1, 0.02, -0.04], ["Ru", 12.06, 0.02, 3.04], ["Ru", 15.13, -15.14, -3.01], ["Ru", 15.14, -12.18, -3.02], ["Ru", 15.1, -12.12, 0.0], ["Ru", 15.1, -12.07, 3.02], ["Ru", 15.12, -9.11, -6.11], ["Ru", 15.11, -9.06, -3.0], ["Ru", 15.12, -9.06, 0.04], ["Ru", 15.14, -9.06, 3.03], ["Ru", 15.18, -9.04, 6.02], ["Ru", 15.1, -6.04, -6.09], ["Ru", 15.08, -6.07, -3.04], ["Ru", 15.11, -6.09, 0.04], ["Ru", 15.15, -6.08, 3.03], ["Ru", 15.2, -6.11, 6.01], ["Ru", 15.11, -3.05, -6.1], ["Ru", 15.08, -3.06, -3.05], ["Ru", 15.13, -3.1, 0.02], ["Ru", 15.19, -3.09, 3.03], ["Ru", 15.15, 0.06, -0.01], ["Ru", 15.21, 0.03, 3.04], ["Sn", 4.56, -13.61, -1.54], ["Sn", 4.58, -10.62, -4.54], ["Sn", 4.58, -7.59, -7.62], ["Sn", 4.55, -4.54, -4.57], ["Sn", 4.53, -4.59, -1.45], ["Sn", 4.54, -1.45, -1.49], ["Sn", 7.58, -10.58, 4.54], ["Sn", 7.6, -7.62, -4.55], ["Sn", 10.61, -13.64, -4.56], ["Sn", 7.66, -4.56, -4.53], ["Sn", 7.59, -4.56, 4.52], ["Sn", 7.56, -13.59, 1.52], ["Sn", 7.6, -1.51, 1.53], ["Sn", 10.63, -10.6, -1.51], ["Sn", 10.66, -1.53, -4.54], ["Sn", 13.6, -10.62, -4.56], ["Sn", 16.71, -10.67, -4.6], ["Sn", 13.63, -1.54, 1.48], ["Sn", 13.64, -1.52, 4.52], ["Sn", 13.63, 1.57, 1.52], ["Sn", 16.67, -10.61, -1.49], ["Sn", 16.67, -7.55, -4.53], ["Sn", 16.65, -4.61, -1.52], ["Sn", 16.65, -1.52, -4.59], ["Sn", 1.45, -4.53, -4.52]]}, "notes_on_the_results": {"doubts": ["In PBEsol and LDA a higher range of η moves the value by over 20%."]}, "run_times": ["relaxations with the learned potential PET-MAD, and not DFT, 4 runs (212 atoms): 16 to 30 s each on 4 vCPUs (AMD EPYC, Intel Xeon).", "PBEsol relaxation, in VASP, 4 runs (212 atoms): 563 to 1,331 s each on 32 vCPUs (AMD EPYC).", "r²SCAN single point with optical matrix elements, in VASP, 6 runs (212 atoms): 1,900 to 3,827 s each on 32 vCPUs (AMD EPYC).", "PBEsol single point with optical matrix elements, in VASP, 6 runs (212 atoms): 965 to 2,095 s each on 32 vCPUs (AMD EPYC, Intel Xeon).", "LDA single point with optical matrix elements, in VASP, 6 runs (212 atoms): 1,438 to 2,063 s each on 32 vCPUs (AMD EPYC)."]}